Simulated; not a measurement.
{"formula": "Rb3Ca2PaO6", "space_group": "C2/m", "property": "band gap", "method": {"name": "HSE06, without phonons or spin–orbit coupling, but for the values that name the coupling", "program": "dft", "known_error": "In our three tests on gaps that end in an empty f level, HSE06 without spin–orbit coupling lay 0 to 1.1 eV above the measured optical gap."}, "notes": ["HSE06's band edges were sought on its k-mesh, at points where the ground state's bands lie at or near their edges, and where its own levels pointed to a narrower gap. So a place that symmetry doesn't fix is usually taken from those bands, and is only rough.", "The change that spin–orbit coupling makes to the gap is from HSE06 made self-consistent with it.", "Coordinates of k are in the reciprocal axes of the conventional cell.", "The remaining notes are on the crystal's structure and ground state.", "Few compounds of Pa have been made, so a missing competing phase is likelier than usual."], "values": {"band_gap_eV": 5.3, "gap_type": "indirect", "valence_top_at": "zone-boundary point k = (0, 1, 0)", "conduction_bottom_at": "Γ", "least_direct_gap_eV": 5.38, "least_direct_gap_at": "near k = (0.17, 1, −0.2)", "band_gap_with_spin_orbit_eV": 5.03, "least_direct_gap_with_spin_orbit_eV": 5.13}, "structure": {"cell": {"a": 6.106, "b": 10.573, "c": 6.795, "beta": 107.31}, "sites": [["Rb", "2a", 0, 0, 0], ["Rb", "4g", 0, 0.3267, 0], ["Ca", "4h", 0, 0.1664, 0.5], ["Pa", "2d", 0, 0.5, 0.5], ["O", "4i", 0.2529, 0, 0.6807], ["O", "8j", 0.2134, 0.3462, 0.6782]], "relaxed_in": "r²SCAN", "starting_structure": "a calculated one from the Alexandria database"}, "ground_state": {"method": "r²SCAN", "program": "dft", "energy_above_hull_meV_per_atom": 0, "band_gap_eV": 3.82, "band_gap_with_spin_orbit_eV": 3.55, "magnetic_order": "none"}, "run_times": {"this_property": ["HSE06 single point with band energies, 2 runs (12 atoms, 3×3×3 k-mesh): 39 s (bands at 3 k-points) and 2.0 min (bands at 8 k-points) on 16 vCPUs.", "HSE06+SOC single point with band energies (12 atoms, 3×3×3 k-mesh, bands at 3 k-points): 4.4 min on 16 vCPUs (Intel Xeon).", "Together these used 1.9 vCPU-hours."]}}